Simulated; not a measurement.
{"property": "capture of carriers at a defect's level", "host": "4H-SiC", "formula": "SiC", "space_group": "P6_3mc", "defect": "C on a site of Si next to a vacancy of Si", "symbol": "C_Si–v_Si", "level": "(0/-1)", "lies_on": "the hexagonal site of Si and the quasi-cubic site of Si", "method": "Every value is calculated by DFT, and not measured, in our plane-wave PAW DFT code. Each is under its method's name: the screened hybrid HSE06; DD-r²SCAN, which is r²SCAN with a share of 1/ε∞ = 0.151 of unscreened exact exchange; the middle-range hybrid HISS; or plain r²SCAN, whose gap is too narrow. The cell has 160 sites, on r²SCAN's lattice, with a shifted 2×2×2 k-mesh and smooth cutoffs centred on 390 eV (HSE06, DD-r²SCAN, HISS and r²SCAN). Each charge's start came from a search of many sites, shapes and spins in r²SCAN and HSE06, on an earlier build. HSE06 relaxed those starts. To find two states that a downhill path joins, one charge's structure is then given the other charge and relaxed. Each method relaxed both states at those spins, and followed each along the line through the minima, with closed shells kept unpolarised. Lower electronic states were searched for at both minima's structures, and not at the other points. The points take a looser SCF tolerance than the default, which moved a test's energy by under 0.2 meV. Where the carrier leaves its orbital on the defect, the difference of the two curves is extended as a straight line. Levels have Kumagai and Oba's correction (Phys. Rev. B 89, 195205), and count from that method's own band edges. The ions beyond the cell are added, as a second vibration that a point charge displaces, to the relaxation energies, Huang–Rhys factors, light, barriers and cross-sections. Cross-sections follow Alkauskas, Yan and Van de Walle (Phys. Rev. B 90, 075202), on each method's anharmonic curves. All take HSE06's electron–phonon coupling with the bands within 26 meV of the edge, uncorrected for the cell's charge, and a point charge's Sommerfeld factor at HSE06's harmonic mean mass. That analysis is by our own code. There is no spin–orbit coupling, dispersion term, vibrational entropy or narrowing of the gap by vibrations.", "lab_check": {"result": "This kind missed most of the marks that were set before it was compared with measurements. Only its levels passed. The figures are HSE06's, mostly for Si, Ge and GaN, and no gate oxide or silicon nitride was checked.", "levels": "Passed in HSE06 and DD-r²SCAN, and missed in the other two. 55 of 57 were found, and missed by 0.13 eV on average (10% of the gap), and by up to 0.67. DD-r²SCAN's missed by 0.13, HISS's by 0.18 and r²SCAN's by 0.28. Differences within a host missed by 0.14 eV, which is 90% of their mean size, though those over 0.2 eV had the right sign in 93% of pairs. The only three in oxides (Ga₂O₃ and ZnO) were all about 0.4 eV too shallow (34 to 71% of their depth). HSE06's gaps of GaN and AlN are 8% too narrow, and the other hybrids' 5 to 16% too wide. Oxides' gaps may be further off.", "relaxation_energies": "Missed. 20 were too large by 0.17 eV on average (53% of the measured mean), as an offset and not a factor, and the other hybrids' were larger still. In GaN about 0.07 eV of that comes from how the measured ones are defined. Changes within a host were good to 28%, and those over 0.1 eV had the right sign in 96% of pairs. Ten phonon energies were 37% too low, largely as they leave out the ions beyond the cell.", "light": "Missed. All 16 energies were too low, by 0.45 eV on average (17%; DD-r²SCAN's missed by 12% and HISS's by 11%) and by up to 1.3 in ZnO, though changes over 0.2 eV within a host all had the right sign. Ten widths in GaN were within 11% on average, but their order was unreliable.", "cross_sections": "Missed badly. 30 of 44 got a value. The 16 that release under three times their relaxation energy were off by a median factor of 10, and by up to 10⁵. The other 14 were off by a median factor of about 6,000, and by up to 10¹⁰ or more, nearly all too low, as were all 7 at attractive centres.", "barriers": "Missed. The cross-sections' own had a value for only 11, which missed by 0.02 eV on average, or as much as their size. Of the 16 classical barriers on the curves, 8 were under 0.1 eV, and the rest were 0.12 to 2.3 eV. So a high barrier or a small cross-section here doesn't show that the real capture is slow."}, "known_error": "A random sample, of 69 levels of 25 defects, was repeated in HSE06 in a cell about twice as large, at one k-point. In gaps over 2 eV the levels moved by 0.3% of the gap on average, the relaxation energies by 1.5% of their mean and the barriers by 5% of theirs. In narrower gaps those were 1.3%, 7% and 27%, the last mostly in a few cases. Cross-sections typically moved under twofold, but at worst by over 10⁵ (in Ge). By the later, fuller set of those repeats, about one in nine distances between the minima, and one in seven Huang–Rhys factors, moved by 10% or more. Searching 26 crossings in all coordinates changed their barriers by about 20% of their mean, and lowered 5 by over 0.1 eV. In a small cell, VASP's HSE06 repeated 172 sums of the two relaxation energies to 0.3% of their mean in the wider gaps, and to 0.5% in the narrower. In one more it ended in another electronic state, and was 55% higher. A barrier that rests on an extended curve is rough. Searching 61 defects again, with three times the random moves, found a lower state at 7 of their 183 stable charges (4%).", "definitions": "Q is the mass-weighted distance along the straight line from the higher charge's minimum (x = 0) to the lower's (x = 1). A charge's relaxation energy is its energy at the other's structure above its own minimum. Its phonon energy is from the cell's curvature along Q about that minimum, and its Huang–Rhys factor counts the phonons in its relaxation. A barrier on the curves is the least classical energy at which the two states meet, with the carrier at its band's edge. Tunnelling or a crossing off the line can make a real activation energy far lower, and a repulsive centre's field adds to it. Marcus's is (released − λ)²/4λ, for the mean relaxation energy λ, where the two are within twofold. A capture is inverted if it releases more than the final charge's relaxation energy. Light's energies are vertical ones, between the level and that band's edge. They're given where they lie in the gap and both charges keep the carrier on the defect, and don't show that it glows. A width is at half height, for a Gaussian. It takes one vibration along the line for all those in the cell, and so is narrower than they would give wherever soft and stiff ones both take part. A cross-section is for direct capture by many phonons alone, into one final structure, and is the coefficient over √(3kT/m), with the density-of-states mass. It leaves out capture through excited or hydrogen-like states, other vibrations, Auger capture and light, so a real one can be far larger. The carrier is taken to be in its band, though many oxides trap holes by themselves. A host's atom between the sites, with an empty site beside it, has sometimes just swung aside by about 1 Å, with its bonds whole. A small v is a vacancy.", "notes_with_values_in_HSE06_unless_they_name_another_method": ["Some of these results are doubtful; see the notes after them."], "band_gap_eV": {"HSE06": 3.14, "DD-r²SCAN": 3.5, "HISS": 3.68, "r²SCAN": 2.61}, "level_above_valence_band_eV": {"HSE06": 1.31, "DD-r²SCAN": 1.51, "HISS": 1.79, "r²SCAN": 0.91}, "distance_between_the_minima_u½Å": {"HSE06": 0.65, "DD-r²SCAN": 0.64, "HISS": 0.68, "r²SCAN": 0.59}, "longest_move_of_an_atom_Å": {"HSE06": 0.07, "DD-r²SCAN": 0.07, "HISS": 0.08, "r²SCAN": 0.06}, "part_of_each_relaxation_energy_from_ions_beyond_the_cell_eV": 0.09, "states": [{"charge": 0, "net_spin_μB": 2, "structure_in_HSE06": "One C lies on a 4-fold site of Si, with 4 C at 1.57 to 1.69 Å. A 4-fold site of Si is empty, 3.14 Å from the C.", "relaxation_energy_eV": {"HSE06": 0.24, "DD-r²SCAN": 0.24, "HISS": 0.27, "r²SCAN": 0.22}, "phonon_energy_meV": {"HSE06": 55, "DD-r²SCAN": 56, "HISS": 57, "r²SCAN": 56}, "Huang_Rhys_factor": {"HSE06": 3.5, "DD-r²SCAN": 3.5, "HISS": 3.9, "r²SCAN": 3.0}}, {"charge": -1, "net_spin_μB": 3, "structure_in_HSE06": "One C lies on a 4-fold site of Si, with 4 C at 1.57 to 1.69 Å. A 4-fold site of Si is empty, 3.14 Å from the C.", "relaxation_energy_eV": {"HSE06": 0.23, "DD-r²SCAN": 0.24, "HISS": 0.26, "r²SCAN": 0.22}, "phonon_energy_meV": {"HSE06": 54, "DD-r²SCAN": 56, "HISS": 55, "r²SCAN": 56}, "Huang_Rhys_factor": {"HSE06": 3.4, "DD-r²SCAN": 3.5, "HISS": 3.8, "r²SCAN": 3.0}}], "electron_capture": {"reaction": "C_Si–v_Si(0) + e⁻ → C_Si–v_Si(-1)", "centre": "neutral", "energy_released_eV": {"HSE06": 1.83, "DD-r²SCAN": 1.99, "HISS": 1.89, "r²SCAN": 1.7}, "barrier_on_the_curves_eV": {"HSE06": "over 2.5", "DD-r²SCAN": "over 2.5", "HISS": "over 2.5", "r²SCAN": "over 2.5"}, "Marcus's_barrier_eV": {"HSE06": "over 2.5", "DD-r²SCAN": "over 2.5", "HISS": "over 2.5", "r²SCAN": "over 2.5"}, "emitted_light_eV": {"HSE06": 1.6, "DD-r²SCAN": 1.75, "HISS": 1.63, "r²SCAN": 1.48}, "its_width_at_0_K_eV": {"HSE06": 0.32, "DD-r²SCAN": 0.32, "HISS": 0.33, "r²SCAN": 0.31}, "absorbed_light_that_frees_the_carrier_eV": {"HSE06": 2.07, "DD-r²SCAN": 2.24, "HISS": 2.16, "r²SCAN": 1.92}, "doubts_on_the_cross_section": "In HSE06 the capture releases over three times its relaxation energy, where one vibration gives far too little, and other routes usually take over.", "direct_multiphonon_cross_section_at_300_K_cm²": {"HSE06": "under 1e-24", "DD-r²SCAN": "under 1e-24", "HISS": "under 1e-24", "r²SCAN": "under 1e-24"}, "in_HSE06": {"coupling_eV_per_u½Å": 0.0061, "coupling_taken_at": "C_Si–v_Si(0)", "Sommerfeld_factor_at_300_K": 1.0}}, "hole_capture": {"reaction": "C_Si–v_Si(-1) + h⁺ → C_Si–v_Si(0)", "centre": "attractive", "energy_released_eV": {"HSE06": 1.31, "DD-r²SCAN": 1.51, "HISS": 1.79, "r²SCAN": 0.91}, "Marcus's_barrier_eV": {"HSE06": 1.21, "DD-r²SCAN": 1.66, "HISS": 2.24, "r²SCAN": 0.55}, "emitted_light_eV": {"HSE06": 1.07, "DD-r²SCAN": 1.27, "HISS": 1.52, "r²SCAN": 0.69}, "its_width_at_0_K_eV": {"HSE06": 0.32, "DD-r²SCAN": 0.33, "HISS": 0.34, "r²SCAN": 0.31}, "absorbed_light_that_frees_the_carrier_eV": {"HSE06": 1.54, "DD-r²SCAN": 1.75, "HISS": 2.05, "r²SCAN": 1.12}, "doubts_on_the_cross_section": "In HSE06 the capture releases over three times its relaxation energy, where one vibration gives far too little, and other routes usually take over. An attractive centre often captures much faster through its hydrogen-like states.", "direct_multiphonon_cross_section_at_300_K_cm²": {"HSE06": 1.4e-19, "DD-r²SCAN": 4.6e-21, "HISS": 6.3e-23, "r²SCAN": 5.2e-17}, "its_range_among_the_hybrids_in_decades": 3.3, "in_HSE06": {"coupling_eV_per_u½Å": 0.032, "coupling_taken_at": "C_Si–v_Si(0)", "Sommerfeld_factor_at_300_K": 13.0, "coefficient_at_300_K_cm³_per_s": 1.3e-12, "cross_section_cm²": {"150 K": 1.7e-19, "450 K": 2.3e-19}, "its_activation_energy_near_300_K_eV": 0.01}}, "agreement_between_methods": {"the_level_lies": {"in the gap's lower half": "HSE06, DD-r²SCAN, HISS and r²SCAN"}, "the_lower_barrier_on_the_curves_is": {"the hole's": "HSE06, DD-r²SCAN, HISS and r²SCAN"}, "the_electron's_capture_is": {"inverted": "HSE06, DD-r²SCAN, HISS and r²SCAN"}, "the_hole's_capture_is": {"inverted": "HSE06, DD-r²SCAN, HISS and r²SCAN"}, "range_of_λ_among_the_hybrids_as_percent_of_its_mean": 10}, "atoms_in_HSE06": {"bonds_and_near_distances_that_change_most_Å_from_0_to_-1": ["C8–C7 3.418 → 3.304", "C2–C8 3.686 → 3.622", "C6–C8 3.365 → 3.300", "Si3–C6 1.852 → 1.828", "Si2–C6 1.860 → 1.837", "C6–Si5 1.847 → 1.826", "Si4–C8 1.849 → 1.830", "Si6–C7 1.842 → 1.826", "C2–Si1 1.902 → 1.887"], "shortest_distances_between_a_vacancy's_neighbours_Å": ["C–C 3.36 → 3.30 (3.08 in the perfect crystal)", "C–C 3.42 → 3.30 (3.08 in the perfect crystal)", "C–C 3.39 → 3.33 (3.08 in the perfect crystal)", "C–C 3.41 → 3.40 (3.08 in the perfect crystal)", "C–C 3.46 → 3.41 (3.08 in the perfect crystal)", "C–C 3.69 → 3.62 (3.08 in the perfect crystal)"], "columns": "atom | place at x = 0, in Å from the defect's middle | move to x = 1, in Å | moments at x = 0 and 1, in μB | Bader charges likewise", "nearest_atoms": ["C1 | 0.80 0.46 -1.27 | 0.00 -0.01 0.00 | 0.03 0.03 | 0.09 0.09", "C2 | 0.93 0.54 0.29 | 0.00 -0.01 0.00 | 0.60 0.58 | -1.47 -1.51", "C3 | 0.76 2.02 -1.83 | 0.00 0.00 0.00 | 0.01 0.01 | -2.10 -2.11", "C4 | 2.13 -0.36 -1.83 | 0.00 0.00 0.00 | 0.01 0.01 | -2.10 -2.11", "C5 | -0.59 -0.35 -1.78 | 0.00 0.00 -0.01 | 0.04 0.06 | -2.07 -2.08", "C6 | -2.47 0.51 0.61 | 0.01 -0.01 0.00 | -0.51 0.47 | -2.22 -2.38", "C7 | -0.80 -2.44 0.59 | 0.00 0.05 0.03 | 0.58 0.47 | -2.25 -2.38", "C8 | -0.82 -0.46 3.38 | 0.01 -0.01 -0.07 | 0.57 0.42 | -2.26 -2.43", "Si1 | 2.26 -0.47 1.20 | -0.01 0.00 0.00 | 0.06 0.05 | 2.84 2.85", "Si2 | -2.26 0.44 -1.23 | 0.00 0.00 0.03 | -0.04 0.05 | 2.83 2.83", "Si3 | -3.88 -0.48 1.30 | 0.02 0.01 -0.01 | -0.04 0.04 | 2.87 2.88", "Si4 | 0.75 -1.36 3.79 | -0.02 0.01 -0.02 | 0.05 0.04 | 2.86 2.86", "Si5 | -2.32 2.22 1.30 | -0.01 -0.03 -0.01 | -0.04 0.04 | 2.88 2.88", "Si6 | 0.76 -3.13 1.29 | -0.02 0.01 0.00 | 0.06 0.04 | 2.88 2.88", "Si7 | -0.80 1.33 3.79 | 0.00 -0.03 -0.02 | 0.05 0.04 | 2.87 2.86"]}, "curves_in_HSE06": {"columns": "x | Q in u½Å | the cell's energy in eV above its own minimum, of C_Si–v_Si(0) | of C_Si–v_Si(-1). Brackets mark a point that the curve leaves out, as one charge's electrons are changing their state there or before it, and a dash one that wasn't obtained.", "points": ["-4.18 | -2.70 | 2.596 | 3.802", "-3.06 | -1.98 | 1.398 | 2.362", "-2.00 | -1.29 | 0.600 | 1.302", "-0.97 | -0.63 | 0.140 | 0.563", "0.00 | 0.00 | 0.000 | 0.146", "0.25 | 0.16 | 0.009 | 0.082", "0.50 | 0.32 | 0.037 | 0.037", "0.75 | 0.48 | 0.084 | 0.009", "1.00 | 0.65 | 0.149 | 0.000", "1.98 | 1.28 | 0.578 | 0.140", "3.02 | 1.95 | 1.336 | 0.601", "4.08 | 2.64 | 2.408 | 1.400", "5.20 | 3.36 | (3.819) | 2.598"]}, "host_crystal": {"primitive_cell_Å": ["3.0779 0.0000 0.0000", "-1.5390 2.6655 0.0000", "0.0000 0.0000 10.0772"], "supercell_matrix": [[0, 4, 0], [2, -1, -1], [-5, -2, 0]], "nearest_image_Å": 12.3, "means_over_directions_in_r²SCAN": {"optical_permittivity": 6.64, "static_permittivity": 10.0, "mean_longitudinal_optical_phonon_meV": 121}, "masses_of_one_band_and_valley_in_HSE06": {"electron": {"density_of_states": 0.35, "harmonic_mean": 0.34}, "hole": {"density_of_states": 1.6, "harmonic_mean": 0.68}}}, "notes_on_the_results": {"notes_with_values_in_HSE06_unless_they_name_another_method": ["This C_Si–v_Si(0) lies 0.11 eV above the lowest that was found at that charge, which has a net spin of 0 μB against this one's 2. The level between the two charges' lowest states is at 1.42 eV from the valence band's edge.", "C_Si–v_Si(0) has opposed moments, and may be a broken-symmetry stand-in for its true spin state.", "In the search for starts C_Si–v_Si(-1) had another spin within 0.1 eV, so its spin is undecided.", "One carrier changes the net spin by only 1 μB, so no single capture joins the two charges' lowest states."]}, "run_times": ["HSE06 relaxation and search for lower electronic states in our DFT code, 4 runs (159 atoms): 21 to 41 s each on one H100.", "HSE06 in our DFT code: both charges' relaxations, the points of both curves, and the searches for lower electronic states (159 atoms): 227 s on one H100.", "HSE06 relaxation of the perfect supercell, and band edges in the primitive cell, in our DFT code (160 atoms): 12 s on one H200.", "HSE06 electron–phonon couplings with the band edges in our DFT code (159 atoms): 68 s on one H100.", "DD-r²SCAN in our DFT code: both charges' relaxations, the points of both curves, and the searches for lower electronic states (159 atoms): 218 s on one H100.", "DD-r²SCAN relaxation of the perfect supercell, and band edges in the primitive cell, in our DFT code (160 atoms): 15 s on one H100.", "HISS in our DFT code: both charges' relaxations, the points of both curves, and the searches for lower electronic states (159 atoms): 228 s on one H100.", "HISS relaxation of the perfect supercell, and band edges in the primitive cell, in our DFT code (160 atoms): 33 s on one H200.", "r²SCAN in our DFT code: both charges' relaxations, the points of both curves, and the searches for lower electronic states (159 atoms): 1,067 s on 32 vCPUs (AMD EPYC 9755).", "r²SCAN relaxation of the perfect supercell, and band edges in the primitive cell, in our DFT code (160 atoms): 17 s on 32 vCPUs (AMD EPYC)."]}